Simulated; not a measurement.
{"formula": "Ca2V2O7(O2)", "space_group": "C2/c", "property": "electric field gradients and quadrupole couplings", "method": {"name": "r²SCAN", "program": "dft", "known_error": "In our tests on 74 crystals, none a known magnet or with a U, 83 quadrupole couplings lay typically 10% from the measured ones, but small ones can be far off, and in four salts with nearly degenerate d orbitals Fe's Mössbauer splittings were mostly 1.6 to 3 times too large."}, "notes": ["The gradients are for atoms at rest. Vzz is the tensor's principal value of largest size. A coupling is the size of eQVzz/h, for the isotope's tabulated quadrupole moment Q (Stone, IAEA, INDC(NDS)-0833, 2021). A site's number counts its element's sites in the structure's order.", "The gradients are those of the magnetic state, whose order, uneven filling of the orbitals or slight distortion can give a site a gradient or an asymmetry that the structure's symmetry forbids. Where it makes a site's atoms differ, the largest is given. An NQR line leaves out the hyperfine field of that order, which would split it.", "The remaining notes are on the crystal's structure and ground state.", "Where the moments lie on non-metals, the gap in r²SCAN can be far narrower than a hybrid functional's.", "r²SCAN can choose the wrong magnetic order, or give one to a crystal that really has none."], "caution": "Some of these results are doubtful; see the notes after them.", "structure": {"cell": {"a": 15.507, "b": 6.539, "c": 8.465, "beta": 114.43}, "sites": [["Ca", "8f", 0.2262, 0.0899, 0.298], ["V", "8f", 0.1206, 0.3845, 0.8524], ["O", "4e", 0, 0.5373, 0.25], ["O", "8f", 0.0368, 0.0988, 0.314], ["O", "8f", 0.1459, 0.2813, 0.0459], ["O", "8f", 0.1484, 0.2214, 0.7256], ["O", "8f", 0.2002, 0.4194, 0.3922]], "relaxed_in": "r²SCAN", "starting_structure": "a calculated one from the Alexandria database"}, "values": {"sites": {"Ca": {"Vzz_1e21_V_per_m2": 3.57, "asymmetry": 0.65, "isotope": "43Ca", "quadrupole_coupling_size_MHz": 3.52, "highest_NQR_line_MHz": 0.722}, "V": {"Vzz_1e21_V_per_m2": 2.96, "asymmetry": 0.12, "Vzz_axis": "at 66° to its shortest bond (to O)", "isotope": "51V", "quadrupole_coupling_size_MHz": 3.72, "highest_NQR_line_MHz": 0.795}, "O1": {"Vzz_1e21_V_per_m2": 4.11, "asymmetry": 0.62, "isotope": "17O", "quadrupole_coupling_size_MHz": 2.54, "highest_NQR_line_MHz": 0.716}, "O2": {"Vzz_1e21_V_per_m2": 14.6, "asymmetry": 0.08, "isotope": "17O", "quadrupole_coupling_size_MHz": 9.02, "highest_NQR_line_MHz": 2.7}, "O3": {"Vzz_1e21_V_per_m2": 1.02, "asymmetry": 0.97, "isotope": "17O", "quadrupole_coupling_size_MHz": 0.631, "highest_NQR_line_MHz": 0.168}, "O4": {"Vzz_1e21_V_per_m2": 1.71, "asymmetry": 0.86, "isotope": "17O", "quadrupole_coupling_size_MHz": 1.06, "highest_NQR_line_MHz": 0.285}, "O5": {"Vzz_1e21_V_per_m2": -2.18, "asymmetry": 0.77, "isotope": "17O", "quadrupole_coupling_size_MHz": 1.35, "highest_NQR_line_MHz": 0.371}}}, "ground_state": {"method": "r²SCAN", "program": "dft", "energy_above_hull_meV_per_atom": 33, "magnetic_order": "antiferromagnetic", "kind_of_order_is_decided_in_this_method": false}, "notes_on_the_results": {"notes": ["Among the atoms of V, Vzz lies along 2 different directions.", "By Löwdin's projections, V's d orbitals hold 3.28 electrons, and dxy + dx²−y² − (dxz + dyz)/2 − dz² is +0.02, with z along the axis of Vzz. These counts move charge from anions to cations, so they compare only between sites with like neighbours, and to about 0.03 electron. A positive imbalance makes Vzz more positive, but uneven p orbitals, which aren't counted, often outweigh it.", "Where the asymmetry is near 1, Vzz's sign and axis say little.", "The remaining notes are on the crystal's structure and ground state.", "The magnetic order is undecided, since the lowest states are too close to rank with confidence.", "The gap depends on the order: in r²SCAN and on the same k-points, another state, with a net moment of 2.0 μB per formula unit, has a gap that is 0.05 eV narrower."]}, "run_times": {"this_property": ["r²SCAN single point with electric field gradients (26 atoms, 120 k-points, spin-polarised): 86 s on 16 vCPUs (AMD EPYC).", "r²SCAN single point (26 atoms, 120 k-points, spin-polarised): 87 s on 16 vCPUs (AMD EPYC).", "Together these used 46 vCPU-minutes."]}}